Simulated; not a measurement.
{"step": "Ti(NH3)I2* → TiI2* + NH3*", "face": "TiN(100)", "about": "Part of a network of reactions for the thermal atomic layer deposition of TiN on itself. The slab was cut from the crystal at rev-vdW-DF2's lattice (a = 4.230 Å), and is 6.4 Å thick, with its lowest 50% of atoms held and N and Ti outermost. In rev-vdW-DF2 it had the lowest surface energy of 6 endings with the film's own formula, of 6 low-index faces that aren't polar, each in its smallest cell. In rev-vdW-DF2's tests of this slab with Cl, CO and an adatom, a finer k-mesh than the energies' moved an energy of adsorption by up to 0.03 eV (1.4%), a wider cell (where the site was the same) by 0.010 eV (0.5%), and more held layers by 0.12 eV (6.2%), where the percentages are of those energies' mean size. Its low work function can bring the program's warning of density in the vacuum, but 7.5 Å more vacuum moved the energies of NH₃, NH₂ and Br by under 0.001 eV (0.1% of their binding). Vibrations are taken on a rigid slab, so by the reduced mass the stretch of a bond to one of its N, other than H's, can be a quarter or more too low.", "method": "Plane-wave PAW DFT in our DFT code. rev-vdW-DF2 made the structures and vibrations, from starts that learned potentials proposed, and r²SCAN+rVV10, optB88-vdW and RPBE are single points on those structures. optB88-vdW is close kin to rev-vdW-DF2, so their agreement shows little, and RPBE has no dispersion, so it binds large fragments too weakly. A star marks what is adsorbed. Each fragment is alone in its cell on a clean face, where a film that grows is crowded and rough. Energies are electronic, with no zero-point energy unless they say so. The slab is Ti48N48, with its lowest 48 atoms held, in a cell of 1.07 nm² by 22.5 Å, with a dipole correction. Its k-mesh is 2×2 shifted for structures and 3×3 for energies, which are extrapolated from a Gaussian smearing of 0.2 eV. Each energy had a search for lower electronic states. rev-vdW-DF2's also tested for a magnet, and the other methods have spin only where it found one. Wavenumbers are with the slab held still, so by the reduced mass the stretch of a bond to one of its atoms is too low, by up to about half where that atom is much the lighter. Reactants and products are each at their lowest found, and apart, from runs that aren't among those timed here. Atoms count as bonded within 1.22 times the sum of their covalent radii plus 0.1 Å, and hollows of different stacking aren't told apart.", "search": "The learned potential PET-MAD began 18 scans and 40 guesses with the bonds half made, and refined the lowest, which it also tried at 24 other places. Another learned potential climbed from 32 copies of the lowest tops. DFT tried 1 of the lowest paths, and a lower one may exist. Moves between sites and conformers are taken to be faster than the step. One calculator jumped between all these structures, which is the likely cause of any warning on its trajectory's energy.", "known_errors": ["Against 15 barriers of small molecules on Ru, Rh, Ir and NiAl, derived from measurements (three are those of functionals that match molecular beams, one of them RPBE), the mean absolute error was 0.41 eV (46% of the mean size) in rev-vdW-DF2, 0.50 (55%) in r²SCAN+rVV10, 0.35 (39%) in optB88-vdW and 0.16 (18%) in RPBE. On average rev-vdW-DF2 put the 7 from the gas 0.56 eV (77%) too low, the 5 splittings on the surface 0.29 eV (31%) too low and the 3 recombinations 0.28 eV (22%) too high. In rev-vdW-DF2, 29 differences between them of over 0.2 eV (0.87 on average) were 58% off, and 86% had the right sign. So rev-vdW-DF2 missed our pass mark (0.2 eV and 25%, with differences under 50% off and 85% right in sign). RPBE met it. Trends between faces are barely tested. No measured case had a halogen, a precursor or a large ligand, or was on Mo or a silicide.", "In all 26 whole reactions that were checked against tabulated enthalpies (of metal halides, carbonyls and RuO₄), all four methods put the way from the gaseous precursor to the film too far uphill, by a mean 1.6 to 1.9 eV a molecule (47% to 57% of the mean size). Their spread doesn't show this error, and how it's shared among the steps is unknown.", "A random 162 steps were searched again on PET-MAD alone, about three times as hard and from another seed. In rev-vdW-DF2 its top was over 0.1 eV lower (about 14% of a typical barrier) in 24, and that much higher in 11. Only 10 of the lower ones were converged saddles that lead to the products, and those were at most 0.5 eV lower.", "As a test of the program alone, VASP made r²SCAN+rVV10 single points on the same structures for 1099 steps of smaller fragments without spin. Its barriers differed from our DFT code's by a mean 0.004 eV (0.6% of their mean size), and by at most 0.03."], "outcome": "The top is a saddle that was converged on DFT's forces, with a negative curvature along its mode. DFT relaxations from its two sides gave the structures before and after it. Those could stop at 0.05 eV/Å, so either may be a shelf and no true minimum.", "top_above_the_reactants_eV": {"rev-vdW-DF2": 0.16, "r²SCAN+rVV10": 0.06, "optB88-vdW": 0.17, "RPBE": 0.29, "range": "0.23 eV, 135% of their mean size (0.11 eV without RPBE)"}, "reaction_energy_eV": {"rev-vdW-DF2": 0.06, "r²SCAN+rVV10": 0.11, "optB88-vdW": 0.05, "RPBE": 0.17, "range": "0.12 eV, of values near zero (0.06 eV without RPBE)", "signs": "agree"}, "rates": {"about": "By transition-state theory, at kT/h over the highest in free energy of the top and the two sides, with no tunnelling, diffusion or count of equivalent paths. Where two fragments meet, a constant is per site, and is to be multiplied by both coverages. The adsorbate's atoms vibrate harmonically on a rigid slab, with imaginary modes and those under 50 cm⁻¹ raised to that, which understates the entropy of what is loosely bound.", "°C": [200, 300, 400], "forward": {"rev-vdW-DF2_zero_point_change_to_the_top_eV": -0.02, "rev-vdW-DF2_prefactor_over_the_top_at_300_°C_per_s": "1.5e+12", "log10_rate_constant_per_s": {"rev-vdW-DF2": [10.6, 10.9, 11.1], "r²SCAN+rVV10": [11.7, 11.8, 11.9], "optB88-vdW": [10.6, 10.9, 11.1], "RPBE": [9.3, 9.8, 10.2], "range": [2.4, 2.0, 1.7], "range_without_RPBE": [1.1, 0.9, 0.8]}}, "backward": {"rev-vdW-DF2_zero_point_change_to_the_top_eV": -0.02, "rev-vdW-DF2_prefactor_over_the_top_at_300_°C_per_s": "1.2e+12", "log10_rate_constant_per_s": {"rev-vdW-DF2": [11.2, 11.3, 11.5], "r²SCAN+rVV10": [12.8, 12.7, 12.6], "optB88-vdW": [11.1, 11.3, 11.4], "RPBE": [11.1, 11.3, 11.4], "range": [1.7, 1.4, 1.2], "range_without_RPBE": [1.7, 1.4, 1.2]}}}, "in_rev-vdW-DF2": {"apart": {"Ti(NH3)I2*": "Ti to 1 N and 4 Ti; I to 1 Ti (×2)", "TiI2*": "Ti to 1 N and 4 Ti; I to 1 Ti (×2)", "NH3*": "N to 1 Ti"}, "along_the_path": {"before": {"eV_against_the_top_on_the_structures_mesh": -0.14, "parting_Ti1–N4_Å": 2.28, "bonded": "Ti to 1 N and 4 Ti; I to 1 Ti (×2)"}, "top": {"eV_against_the_top_on_the_structures_mesh": 0.0, "parting_Ti1–N4_Å": 2.64, "bonded": "Ti to 1 N and 4 Ti; I to 1 Ti (×2); N to 1 Ti"}, "after": {"eV_against_the_top_on_the_structures_mesh": -0.04, "parting_Ti1–N4_Å": 3.07, "bonded": "Ti to 1 N and 4 Ti; I to 1 Ti (×2); N to 1 Ti"}}, "at_the_top": {"bonds_to_the_slab_Å": {"Ti1–N(s)": [1.91], "Ti1–Ti(s)": [2.9, 3.0, 3.0, 3.04], "I2–Ti(s)": [3.06], "I3–Ti(s)": [3.06], "N4–Ti(s)": [2.44]}, "own_bonds_Å": {"Ti1–I2": 2.7, "Ti1–I3": 2.69, "N4–H5": 1.03, "N4–H6": 1.03, "N4–H7": 1.03}, "bader_charge_e": -0.02, "bader_charges_e": {"Ti1": 1.23, "I2": -0.62, "I3": -0.62, "N4": -1.16, "H5": 0.38, "H6": 0.38, "H7": 0.39}, "work_function_eV": {"clean": 3.17, "with_it": 3.58}, "d_band_centre_of_the_bonded_atoms_when_clean_eV": 0.79, "moment_of_the_cell_μB": 1.45, "largest_move_of_a_slab_atom_Å": 0.13, "wavenumbers_cm-1": "47i 34 37 47 62 67 110 112 157 222 223 273 314 443 544 1136 1580 1586 3224 3343 3401", "structure_Å": "Ti1 0.00 0.00 1.94; I2 -2.44 -0.52 2.97; I3 2.45 0.44 2.97; N4 -0.51 2.56 2.36; H5 -1.31 2.27 2.94; H6 0.33 2.59 2.95; H7 -0.70 3.52 2.05; Ti(s) -0.45 2.25 -0.06; Ti(s) 2.15 0.55 -0.07; Ti(s) -2.19 -0.32 -0.07; Ti(s) 0.40 -2.03 -0.09; N(s) -0.02 0.11 0.04"}}, "notes": ["In r²SCAN+rVV10 the top lies below the reactants or the products, so the barrier is only the rise to the higher of those."], "run_times": ["a search for a fragment's poses with the learned potential PET-MAD (103 atoms): 371 s on 16 vCPUs (AMD EPYC).", "a search for a step's saddles with the learned potential PET-MAD (103 atoms): 902 s on 16 vCPUs (AMD EPYC).", "rev-vdW-DF2 search for a saddle and its ends in our DFT code, with the learned potential PET-MAD choosing the steps (103 atoms): 725 s on 16 vCPUs (AMD EPYC).", "rev-vdW-DF2 relaxation of a slab in our DFT code (96 atoms): 72 s on 16 vCPUs (Intel Xeon).", "rev-vdW-DF2 single point on a slab in our DFT code, with a search for lower electronic states, 2 runs (96 atoms): 50 to 317 s each on 16 vCPUs (AMD EPYC, Intel Xeon).", "r²SCAN+rVV10 single point on a slab in our DFT code, with a search for lower electronic states (96 atoms): 131 s on 16 vCPUs (AMD EPYC).", "optB88-vdW single point on a slab in our DFT code, with a search for lower electronic states (96 atoms): 105 s on 16 vCPUs (Intel Xeon).", "RPBE single point on a slab in our DFT code, with a search for lower electronic states (96 atoms): 47 s on 16 vCPUs (Intel Xeon).", "searches for saddles and their ends with a learned potential, and not DFT (103 atoms): 7 s on one shared H100.", "rev-vdW-DF2 single point on a slab in our DFT code, with a search for lower electronic states (103 atoms): 444 s on 32 vCPUs (Intel Xeon).", "r²SCAN+rVV10 single point on a slab in our DFT code, with a search for lower electronic states (103 atoms): 358 s on 32 vCPUs (Intel Xeon).", "optB88-vdW single point on a slab in our DFT code, with a search for lower electronic states (103 atoms): 645 s on 32 vCPUs (Intel Xeon).", "RPBE single point on a slab in our DFT code, with a search for lower electronic states (103 atoms): 127 s on 32 vCPUs (AMD EPYC).", "rev-vdW-DF2 force constants of an adsorbate by finite differences in our DFT code, 2 runs (103 atoms): 614 to 907 s each on 16 vCPUs (Intel Xeon)."]}